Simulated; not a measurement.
{"formula": "CuFeAu2O6", "space_group": "C2/c", "property": "magnetic ground state among collinear orders", "method": {"name": "r²SCAN+U (U = 2.5 eV on Fe)", "program": "dft", "known_error": "On oxides and halides with a U in our tests, it told rightly whether a magnet has a net moment or is an antiferromagnet in 158 of 184, missed measured ordered moments by 0.3 μB on average, and gave an order to 10 of 11 that really have none. Its competing phases and elements may have used any of our builds. Put on one zero, their energies agreed within 0.13 meV per atom in nine of ten, but about one magnetic run in fifty ended in another state."}, "notes": ["The moments are spins alone, and a site's is that within a sphere whose radius is about 0.4 of its atom's shortest bond.", "A label such as O1 counts that element's sites, in the structure's order.", "The values with spin–orbit coupling rest on a further run, with no atom moved and the spins started along c. All the others leave it out.", "r²SCAN binds monovalent Cu in oxides too weakly against divalent Cu and the metal, by about 0.1 eV for each Cu atom in our test against measurement. So it makes Cu₂O unstable against CuO and Cu, though the real one is stable."], "caution": "Some of these results are doubtful; see the notes after them.", "structure": {"cell": {"a": 9.845, "b": 9.441, "c": 4.98, "beta": 90.26}, "sites": [["Cu", "4e", 0, 0.0912, 0.25], ["Fe", "4e", 0, 0.5963, 0.25], ["Au", "8f", 0.2486, 0.1516, 0.7658], ["O", "8f", 0.1091, 0.0524, 0.5596], ["O", "8f", 0.1074, 0.2487, 1.0023], ["O", "8f", 0.11, 0.444, 0.4434]], "relaxed_in": "r²SCAN+U (U = 2.5 eV on Fe)", "starting_structure": "a calculated one from the Alexandria database"}, "values": {"magnetic_order": "antiferromagnetic", "kind_of_order_is_decided_in_this_method": true, "net_moment_μB_per_formula_unit": 0.0, "site_moments_μB": {"Cu": [0.83, -0.83], "Fe": [3.85, -3.85], "O1": [0.09, -0.09], "O2": [0.04, -0.04]}, "with_spin_orbit": {"sizes_of_spin_moments_μB": {"Cu": 0.82, "Fe": 3.85}}, "without_it_on_the_same_k_points": {"sizes_of_spin_moments_μB": {"Cu": 0.83, "Fe": 3.85}}, "list_of_orders": [{"order": "the ground state's order (spins opposed in all of the Cu–Cu pairs at 3.01 Å, all of the Cu–Fe pairs at 3.89 Å and none at 4.95 Å)", "energy_meV_per_magnetic_atom": -51}, {"order": "spins opposed in all of the Cu–Cu pairs at 3.01 Å, all of the Cu–Fe pairs at 3.89 Å and all at 4.95 Å", "energy_meV_per_magnetic_atom": -42}, {"order": "spins opposed in all of the Cu–Cu pairs at 3.01 Å, none of the Cu–Fe pairs at 3.89 Å and all at 4.95 Å", "energy_meV_per_magnetic_atom": -35}, {"order": "Cu opposed to Fe (spins opposed in none of the Cu–Cu pairs at 3.01 Å, all of the Cu–Fe pairs at 3.89 Å and all at 4.95 Å)", "energy_meV_per_magnetic_atom": -25}, {"order": "parallel spins", "energy_meV_per_magnetic_atom": 0}]}, "ground_state": {"method": "r²SCAN+U", "program": "dft", "energy_above_hull_meV_per_atom": 104}, "notes_on_the_results": {"notes": ["By their coarse meshes of k-points, the list's energies can be several meV off.", "Spins are opposed in all of the Cu–Cu pairs at 3.03 Å and in all of the Fe–Fe pairs at 3.08 Å. The spins form alternating (001) layers, 2.5 Å apart.", "This is the lowest state found from 13 collinear starts. The list's distances and energies, per Cu or Fe atom, are from rougher runs with fewer k-points, on the structure relaxed from parallel spins. With the two compared states relaxed and with the full k-points, this state lies 62 meV per Cu or Fe atom below parallel spins. The list leaves out further states, from −34 up.", "The electrons with a U may settle in several states, and this is the lowest that a search found in this cell.", "The crystal has moments on Cu, which has no U, and in our tests on such compounds so narrow a gap in r²SCAN+U was typically a seventh of HSE06's."]}}